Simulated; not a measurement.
{"formula": "CrGa2", "space_group": "P4/mmm", "property": "plasma frequency and Fermi velocity", "method": {"name": "r²SCAN", "program": "The DFT code and BoltzTraP2 26.3.1", "known_error": "In our tests on 28 metals, its plasma frequencies missed the measured ones by 13% in the median and were mostly too high, most of all in the magnets Fe and FeSn, at 1.7 and 2.6 times the measured."}, "notes": ["BoltzTraP2 interpolated the bands from 468 irreducible k-points. The sums over the Fermi surface are at 300 K, without spin–orbit coupling. The plasma frequency is Drude's, unscreened. All electrons are taken to have one mean free path λ, which isn't calculated. Correlations that make electrons heavier are left out.", "These are the figures of the magnetic order that is given, and can change much with that order.", "The remaining notes are on the crystal's structure and ground state.", "r²SCAN puts the magnetic metals Cr, Fe and Co too low in energy beside many of their compounds, so one that has been made can seem unstable, most of all where that element is among its competing phases.", "r²SCAN can give a metal moments that are too large, or that the real one lacks, and can choose the wrong order.", "r²SCAN's large moments on Cr made several metals' volumes over 5% too large in our tests."], "structure": {"cell": {"a": 4.379, "c": 2.682}, "sites": [["Cr", "1a", 0, 0, 0], ["Ga", "2e", 0, 0.5, 0.5]], "relaxed_in": "r²SCAN", "starting_structure": "a calculated one from the Open Quantum Materials Database"}, "values": {"plasma_frequency_eV": 3.25, "rms_fermi_velocity_1e5_m_per_s": 3.73, "resistivity_times_mean_free_path_1e-16_ohm_m2": 18.9, "lowest_plasma_frequency_eV": 2.71, "highest_plasma_frequency_eV": 3.49, "resistivity_times_mean_free_path_along_best_axis_1e-16_ohm_m2": 17.3, "resistivity_times_mean_free_path_along_worst_axis_1e-16_ohm_m2": 23.2}, "ground_state": {"method": "r²SCAN", "program": "dft", "energy_above_hull_meV_per_atom": 37, "magnetic_order": "antiferromagnetic"}, "notes_on_the_results": {"notes": ["The plasma frequency is 3.49 eV in the ab plane and 2.71 along c, with a root mean square of 3.25. On their own k-mesh, these sums have 0.50 states per eV and atom at the Fermi level.", "The resistivity times λ is 17.3 × 10⁻¹⁶ Ω m² in the ab plane and 23.2 along c, with a harmonic mean of 18.9."]}, "run_times": {"this_property": ["r²SCAN single point with band energies (6 atoms, 864 k-points, bands at 84 k-points, spin-polarised): 25 s on 4 vCPUs (AMD EPYC).", "r²SCAN single point with band energies, 4 runs (6 atoms, 864 k-points, spin-polarised): from 11 s (bands at 189 k-points) to 16 s (bands at 320 k-points) on 16 vCPUs (AMD EPYC), summing to 53 s.", "BoltzTraP2, band interpolation and Boltzmann transport, 3 runs (6 atoms, 8 bands): from 4 s (84 irreducible k-points) to 6 s (468 irreducible k-points) on 4 vCPUs (AMD EPYC), summing to 15 s.", "Together these used 17 vCPU-minutes."]}}